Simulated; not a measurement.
{"formula": "HgIn2S4", "space_group": "Fd-3m", "property": "the gap in a hybrid that is tuned to an exact condition in this crystal", "method": {"name": "an optimally tuned hybrid, starting from the crystal as relaxed in r²SCAN", "program": "Our DFT code; Quantum ESPRESSO 7.5 and the patched development version 8.0dev_s227 for the tuning; Wannier90 4.0.3", "run_in": "an optimally tuned hybrid with spin–orbit coupling", "in_general": "It is a PBE-based variant of Wing et al.'s hybrid (arXiv:2012.03278). Exact exchange has a share 1/ε∞ at long range. At short range it is tuned until removing an electron from a valence Wannier function costs its level's depth. Elements beyond Ni bring spin–orbit coupling. On 16 simple solids' measured cells, ours missed measured gaps by 0.13 eV on average, 0.4 at worst, allowing for omitted zero-point motion. Quantum ESPRESSO gives the energies, Wannier90 the function, pydefect the images' term and our DFT code the bands. Our own scripts find the share and the function's level and spread, and take spin–orbit coupling and off-mesh edges from a simpler hybrid.", "caveats": ["With r²SCAN's permittivity in place of a hybrid's, this version's gaps lay 0.1 eV under the published method's on average in 16 solids, and 0.3 eV under at most."]}, "notes": ["The crystal as relaxed in r²SCAN was calculated, with no atom moved, in a hybrid based on PBE whose share of exact exchange changes smoothly with the distance between electrons, from one value to another, and is half-way at 1.3 Å. That distance, set by a range parameter of 0.2 per bohr, is held fixed. Quantum ESPRESSO and Wannier90 tuned the share, and our DFT code gave the bands.", "None of the solids behind this hybrid's stated error has an element beyond Ba, so its error here may be larger."], "values": {"band_gap_by_the_optimally_tuned_hybrid_in_eV": 1.54, "excess_of_the_least_direct_gap_over_the_band_gap_by_the_optimally_tuned_hybrid_in_eV": 0.23, "tuned_share_of_exact_exchange_at_short_range_in_%": 23.3, "spread_of_the_Wannier_function_that_it's_tuned_on_in_Å²": 2.61}, "structure": {"origin_choice": 2, "cell": {"a": 10.943}, "sites": [["Hg", "8a", 0.125, 0.125, 0.125], ["In", "16d", 0.5, 0.5, 0.5], ["S", "32e", 0.2601, 0.2601, 0.2601]], "relaxed_in": "r²SCAN", "starting_structure": "a measured one from the Crystallography Open Database"}, "notes_on_the_results": {"notes": ["At long range the share is 13.0%, the inverse of the electronic permittivity, which by perturbation theory in r²SCAN is 7.70.", "The share at short range was tuned on a Wannier function of the topmost isolated valence bands (17 per formula unit). Of the functions nearest to S, which make up 96% of the levels near the valence top, it had the highest mean level in a first trial. Its centre is at S, and its spread is 2.61 Å².", "In exact theory, taking an electron out of the highest filled level costs just that level's depth. A solid's bands are too spread out to show whether a hybrid obeys this, so it is asked of the function. In a cell of 56 atoms, with 0.25 eV added for the hole's periodic images, taking the electron out cost 0.05 eV more than the depth at a share of 21%, and 0.03 eV less than the depth at a share of 25%. A straight line through those gives the tuned share, 23.3%. An error of a tenth in the images' term would move that by 1.3 points.", "Band gap in the tuned hybrid, with spin–orbit coupling: 1.54 eV, indirect, from a point near k = (0.54, 0.54, 0) to Γ. The least direct gap is 1.77 eV, at Γ. Without the coupling the band gap is the same. The change that the coupling makes was found on a coarser k-mesh. Here k is in the reciprocal axes of the conventional cell."]}, "run_times": {"this_calculation": ["Our DFT code, r²SCAN DFPT permittivity and Born charges with their ground state (14 atoms, 4×4×4 k-mesh, 7×7×7 k-mesh for the density and further k-points of its own for the field's response): 56 s on 16 vCPUs (Intel Xeon).", "pydefect, image-charge correction: 2 s on 4 vCPUs (Intel Xeon).", "Our DFT code, PBE-based global hybrid single point, 2 runs (14 atoms): 29 s (3×3×3 k-mesh) and 48 s (4×4×4 k-mesh) on 16 vCPUs (Intel Xeon).", "Our DFT code, PBE-based global hybrid single point with band energies, 2 runs (14 atoms): 62 s (3×3×3 k-mesh, bands at 4 k-points) and 68 s (4×4×4 k-mesh, bands at 1 k-point) on 16 vCPUs (Intel Xeon).", "Our DFT code, range-separated hybrid single point, 2 runs (14 atoms): 24 s (3×3×3 k-mesh) and 48 s (4×4×4 k-mesh) on 16 vCPUs (Intel Xeon).", "Our DFT code, r²SCAN+SOC single point with band energies (14 atoms, 4×4×4 k-mesh, with a search for the band edges over many further k-points): 10 s on 16 vCPUs (AMD EPYC).", "Our DFT code, PBE-based global hybrid+SOC single point with band energies (14 atoms, 3×3×3 k-mesh, bands at 2 k-points): 1.8 min on 32 vCPUs (AMD EPYC)."]}}